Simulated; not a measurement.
{"formula": "Cu2MoSe4", "space_group": "P-42m", "property": "point defect", "of": {"defect": "Mo on Se's site"}, "method": {"name": "HSE06 supercell at one k-point, with the atoms held where r²SCAN+rVV10 left them after a search in PBEsol, and corrected for its size", "program": "VASP 6.6.1, with our DFT code for the band gap and the permittivities, and pydefect 0.10.1 for the correction"}, "notes": ["Charges from +2 to −2 were calculated, in a supercell of 56 atoms whose images lie 11.0 Å apart. There, at one mean-value k-point, away from Γ, VASP relaxed 21 defect structures with PBEsol, and then, with r²SCAN+rVV10, the best at each charge that the defect held. A relaxation stops, often at its first step in the second functional, once it is predicted to gain under 4 meV more in the first or 8 meV in the second, and that gain is counted. One that runs out of steps may have up to 50 meV left. The size correction (after Kumagai and Oba) uses a static permittivity of 6.4 to 8.6 by axis.", "VASP then ran HSE06 on five of the defect's structures and on the perfect cell, with the atoms held. Those are the states that were stable in r²SCAN or might become so, with any other spin that lay lowest in PBEsol but that neither of the two could hold, and the hybrid hasn't tested any other charge. The valence-band top is the perfect cell's highest level, moved by r²SCAN's step from its k-point to the true top, and the gap of 1.4 eV is HSE06's by our DFT code.", "Where Mo has a partly filled d or f shell, its levels are less sure, since its structures and spins come from semilocal functionals, and a hybrid too can misplace such a shell.", "Each charge's spin was chosen at a k-point that splits degenerate levels, and in PBEsol unless another came close there, so a higher one may be the true one. An electron that might trap itself beside it wasn't sought. Only the nearest neighbours are listed, so longer bonds may be left out.", "The remaining notes are on the crystal's structure and ground state.", "r²SCAN+rVV10 puts Cu's and Ag's filled d levels too high, so such a compound's gap is typically 0.6 to 1.1 eV too narrow, and can close."], "caution": "Some of these results are doubtful; see the notes after them.", "values": {"host_band_gap_eV": 1.35, "stable_charges": [1, 0, -1], "transition_levels": [{"charges": "+1/0", "above_valence_band_eV": 0.5, "below_conduction_band_eV": 0.85}, {"charges": "0/-1", "above_valence_band_eV": 1.27, "below_conduction_band_eV": 0.08}]}, "structure": {"cell": {"a": 5.497, "c": 5.48}, "sites": [["Cu", "2e", 0.5, 0, 0], ["Mo", "1a", 0, 0, 0], ["Se", "4n", 0.2441, 0.2441, 0.2566]], "relaxed_in": "r²SCAN+rVV10", "starting_structure": "a calculated one from the Alexandria database"}, "ground_state": {"method": "r²SCAN+rVV10", "program": "our DFT code", "energy_above_hull_meV_per_atom": 45, "magnetic_order": "none"}, "notes_on_the_results": {"notes": ["As the Fermi level rises through the gap, the defect's charge goes from +1 to 0, then −1. (+1/0) lies 0.50 eV above the valence-band top and 0.85 eV below the conduction-band bottom. (0/−1) lies 1.27 eV above the valence-band top and 0.08 eV below the conduction-band bottom.", "Counting from the valence-band top, the study from r²SCAN+rVV10's energies, in the same gap, has (+1/0) at 0.53 eV; (0/−1) at 1.18 eV.", "At a charge of 0, with two unpaired electrons and 62% of the atoms' spin on one Mo, it has 3 Se at 2.52 Å, 1 Mo at 2.53 Å and 2 Cu at 2.92 Å, where Se had 1 Mo at 2.36 Å and 2 Cu at 2.40 Å, and lies 1.8 Å off the site. At a charge of −1, with one unpaired electron and 68% of the atoms' spin on one Mo, it has 1 Mo at 2.48 Å, 3 Se at 2.52 Å and 2 Cu at 2.83 Å, where Se had 1 Mo at 2.36 Å and 2 Cu at 2.40 Å, and lies 1.8 Å off the site. At a charge of +1, with one unpaired electron and 69% of the atoms' spin on one Mo, it has 3 Se at 2.51 Å, 1 Mo at 2.58 Å and 1 Cu at 2.81 Å, where Se had 1 Mo at 2.36 Å and 2 Cu at 2.40 Å (of which 1 Cu is now 3.08 Å away), and lies 1.8 Å off the site.", "In r²SCAN another spin lay about as low at a charge of +1. The hybrid may not have been run with that spin, so such a charge may be more stable than it seems here.", "The level (0/−1) lies so near the conduction-band bottom that the charge −1 may not be stable.", "The remaining notes are on the crystal's structure and ground state.", "Another structure of this formula, one built by analogy with a form of Cu₂WSe₄, in space group I-42m, lies 8 meV per atom below the crystal."], "on_the_method": {"known_error": "This sort of defect wasn't checked systematically, but donors' levels deeper than 0.1 eV were 0.3 eV from measured ones on average, and anion vacancies' 0.5 eV."}}, "run_times": {"this_property": ["Our DFT code, r²SCAN single point, 2 runs (7 atoms): 7 s (54 k-points) and 14 s (250 k-points) on 4 vCPUs (AMD EPYC).", "Our DFT code, r²SCAN single point with band energies, 4 runs (7 atoms): from 11 s (108 k-points, bands at 4 k-points) to 22 s (128 k-points, bands at 99 k-points) on 4 vCPUs, summing to 61 s.", "Our DFT code, HSE06 single point with band energies (7 atoms, 5×5×5 k-mesh, bands at 6 k-points): 60 s on 16 vCPUs (AMD EPYC).", "Our DFT code, r²SCAN DFPT Γ-point phonons, permittivity and Born charges with their ground state (7 atoms, 128 k-points, further k-points of its own for the field's response): 34 s on 16 vCPUs (AMD EPYC).", "pydefect, finite-size charge corrections, 27 runs: 2 to 3 s each on 4 vCPUs, summing to 60 s.", "Its runs, timed or not, include those on the perfect crystal, and the semilocal search for the defect's structures."]}}